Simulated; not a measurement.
{"formula": "Sc3SbN2", "space_group": "P6_3/mmc", "property": "Bader charges", "method": {"name": "r²SCAN, with Bader's analysis of the density", "program": "our DFT code", "known_error": "In our tests on over 100 crystals, our DFT code's and VASP's mean charges of an element differed by 0.01 e in the median, and by about 0.3 e at most, in perchlorates, where our DFT code's match a calculation with all the electrons."}, "notes": ["Sites are numbered by element in the order of the structure's list, and are given only where an element's atoms differ by 0.05 e or more.", "A Bader charge is not an oxidation state: in a salt it's usually smaller, and in an alloy it also counts how the atoms share the space.", "Our own script averages the atoms' charges, and gives any maximum of the density on a bond between two like atoms of a non-metal or metalloid to those atoms.", "Electrons between the atoms, as in an electride, count as an atom's unless the density has a maximum there.", "The values leave out spin–orbit coupling."], "values": {"mean_charges_e": {"Sc": 1.68, "Sb": -1.08, "N": -1.98}, "charges_of_unlike_sites_e": {"Sc1": 1.76, "Sc2": 1.64}, "mean_basin_volumes_Å3": {"Sc": 10.0, "Sb": 29.5, "N": 15.0}}, "structure": {"cell": {"a": 3.294, "c": 19.064}, "sites": [["Sc", "2a", 0, 0, 0], ["Sc", "4f", "1/3", "2/3", 0.1277], ["Sb", "2b", 0, 0, 0.25], ["N", "4f", "1/3", "2/3", 0.5696]], "relaxed_in": "r²SCAN", "starting_structure": "a calculated one from the Open Quantum Materials Database"}, "ground_state": {"method": "r²SCAN", "program": "our DFT code", "energy_above_hull_meV_per_atom": 156, "magnetic_order": "none"}, "run_times": {"this_property": ["Our DFT code, r²SCAN single point with Bader charges (12 atoms, 675 k-points): 20 s on 4 vCPUs (AMD EPYC)."]}}